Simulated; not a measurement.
{"material": "amorphous Co₇₅B₁₉C₆", "nominal_atomic_percent": {"B": 19.0, "C": 6.0, "Co": 75.0}, "how_its_cells_were_made": "The learned potential PET-OMat-S 1.0 cooled 4 melts of about 100 atoms (starting temperature 2400 to 2600 K) at 65 to 71 K/ps, with its pressure corrected to DFT's, to 45% of their starting temperature, and then to 300 K in a few ps. VASP, in r²SCAN at one k-point, with collinear spin from a ferromagnetic start, then relaxed each glass's atoms and volume at 0 K. So fast a quench leaves more disorder than a real glass has, and the composition may really crystallise or unmix.", "cell": "Number 4 of 4. One cell's values scatter about the glass's.", "atoms_in_the_cell": {"B": 19, "C": 6, "Co": 75}, "structure": {"method": "A learned potential's quench, relaxed in r²SCAN by VASP.", "cubic_cell_side_angstrom": 9.818, "positions_angstrom": {"B": [[5.44, 7.46, 2.93], [6.39, 5.48, 4.49], [3.41, 7.84, 9.71], [9.38, 1.93, 8.68], [9.11, 7.82, 3.6], [7.84, 1.74, 5.09], [2.16, 0.37, 8.31], [9.71, 9.34, 6.27], [3.33, 5.12, 0.71], [8.04, 4.83, 8.93], [1.42, 1.38, 3.72], [5.23, 4.99, 5.73], [7.97, 5.86, 0.52], [5.66, 2.8, 2.97], [2.64, 8.36, 1.39], [0.14, 9.63, 0.87], [0.48, 4.72, 2.29], [3.01, 6.06, 3.66], [2.8, 2.02, 1.11]], "C": [[2.22, 6.14, 7.06], [6.84, 8.34, 5.54], [4.54, 0.31, 5.55], [8.77, 2.24, 1.71], [0.96, 3.41, 6.21], [7.13, 8.63, 8.99]], "Co": [[4.3, 0.73, 7.41], [8.55, 5.86, 7.21], [4.69, 1.08, 2.07], [7.64, 2.85, 8.74], [4.45, 5.93, 2.13], [2.93, 4.87, 5.29], [8.92, 6.27, 2.18], [7.01, 6.74, 8.76], [4.36, 3.44, 1.38], [2.25, 4.16, 7.5], [4.67, 6.65, 4.58], [3.08, 2.4, 3.23], [2.05, 0.34, 2.1], [4.62, 4.26, 3.82], [2.44, 6.16, 8.93], [4.82, 6.4, 9.61], [2.99, 8.3, 7.79], [6.73, 0.54, 8.31], [1.78, 6.38, 1.45], [5.37, 9.19, 3.8], [0.88, 3.72, 4.31], [8.46, 1.16, 6.94], [1.19, 1.33, 0.01], [3.09, 2.31, 8.75], [4.39, 3.39, 6.65], [1.76, 3.92, 0.24], [0.96, 6.26, 3.77], [3.11, 0.21, 4.38], [5.38, 2.16, 9.31], [9.4, 7.36, 5.51], [5.21, 8.5, 8.69], [3.06, 8.0, 3.24], [0.94, 9.06, 4.26], [6.93, 1.16, 3.37], [6.4, 2.39, 6.85], [6.7, 3.51, 4.81], [6.32, 9.75, 0.72], [9.81, 4.0, 8.35], [3.54, 0.21, 0.01], [8.69, 8.12, 0.13], [1.44, 8.45, 9.67], [0.09, 6.04, 9.59], [4.69, 8.37, 6.14], [0.71, 5.35, 6.13], [0.64, 7.43, 7.62], [4.9, 1.89, 4.65], [6.38, 0.3, 5.87], [7.85, 8.89, 2.3], [6.86, 4.81, 2.61], [8.54, 5.28, 4.53], [2.54, 2.32, 5.57], [8.78, 3.47, 6.19], [7.99, 8.48, 7.19], [6.32, 4.59, 0.27], [6.63, 7.0, 1.39], [8.87, 4.04, 0.97], [0.08, 9.68, 8.28], [8.49, 0.97, 0.38], [9.44, 0.72, 2.74], [6.34, 4.63, 7.57], [4.62, 8.37, 1.41], [4.26, 4.29, 8.87], [1.04, 1.98, 7.42], [0.88, 2.67, 2.07], [6.84, 2.49, 1.38], [8.33, 9.41, 4.75], [2.38, 7.35, 5.54], [2.48, 4.49, 2.6], [1.85, 9.76, 6.37], [6.5, 6.62, 6.23], [7.14, 7.29, 3.97], [8.57, 3.05, 3.41], [0.14, 1.47, 5.15], [4.19, 6.11, 7.14], [0.56, 8.2, 2.12]]}}, "density": {"method": "The volume that VASP's r²SCAN gave after the learned potential's quench.", "known_error": "Against 31 measured amorphous metals it was 3% high on average, and its root-mean-square error in a change was 9%.", "g_per_cm3": 8.24}}